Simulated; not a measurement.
{"formula": "FeRh5Ir2", "space_group": "I4/mmm", "property": "Bader charges", "method": {"name": "r²SCAN, with Bader's analysis of the density", "program": "our DFT code", "known_error": "In our tests on over 100 crystals, our DFT code's and VASP's mean charges of an element differed by 0.01 e in the median, and by about 0.3 e at most, in perchlorates, where our DFT code's match a calculation with all the electrons."}, "notes": ["Sites are numbered by element in the order of the structure's list, and are given only where an element's atoms differ by 0.05 e or more.", "A Bader charge is not an oxidation state: in a salt it's usually smaller, and in an alloy it also counts how the atoms share the space.", "Our own script averages the atoms' charges, and gives any maximum of the density on a bond between two like atoms of a non-metal or metalloid to those atoms.", "Electrons between the atoms, as in an electride, count as an atom's unless the density has a maximum there.", "The values leave out spin–orbit coupling.", "The remaining notes are on the crystal's structure and ground state.", "r²SCAN puts the magnetic metals Cr, Fe and Co too low in energy beside many of their compounds, so one that has been made can seem unstable, most of all where that element is among its competing phases.", "A non-collinear magnetic order, of which none was calculated, may be lower.", "r²SCAN can give a metal moments that are too large, or that the real one lacks, and can choose the wrong order."], "caution": "The crystal's structure or ground state is in some doubt; see the notes after the results.", "structure": {"cell": {"a": 3.798, "c": 15.24}, "sites": [["Fe", "2a", 0, 0, 0], ["Rh", "2b", 0, 0, 0.5], ["Rh", "8g", 0, 0.5, 0.1253], ["Ir", "4e", 0, 0, 0.2508]], "relaxed_in": "r²SCAN", "starting_structure": "a calculated one from the Alexandria database"}, "values": {"mean_charges_e": {"Fe": 0.76, "Rh": -0.12, "Ir": -0.09}, "charges_of_unlike_sites_e": {"Rh1": -0.28, "Rh2": -0.08}, "mean_basin_volumes_Å3": {"Fe": 10.1, "Rh": 14.1, "Ir": 14.7}}, "ground_state": {"method": "r²SCAN", "program": "our DFT code", "energy_above_hull_meV_per_atom": 30, "magnetic_order": "antiferromagnetic", "kind_of_order_is_decided_in_this_method": false}, "notes_on_the_results": {"notes": ["The remaining notes are on the crystal's structure and ground state.", "The magnetic order is undecided, since the lowest states are too close to rank with confidence."]}, "run_times": {"this_property": ["Our DFT code, r²SCAN single point with Bader charges (16 atoms, 400 k-points, spin-polarised): 53 s on 16 vCPUs (AMD EPYC)."]}}